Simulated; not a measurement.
{"formula": "PdAuSe4", "space_group": "C2/m", "property": "relaxed structure and formation energy", "method": {"name": "r²SCAN", "program": "dft", "known_error": "On compounds other than oxides and halides in our tests, it missed measured formation enthalpies by 0.06 eV per atom and volumes by 1.6% on average. Its competing phases and elements may have used any of our builds. Put on one zero, their energies agreed within 0.13 meV per atom in nine of ten, but about one magnetic run in fifty ended in another state."}, "notes": ["A learned potential took the relaxation's first steps, and DFT finished it. No distortion of lower symmetry was looked for, except any that an order of spins or orbitals brings, so the crystal may be unstable against one.", "The values with spin–orbit coupling rest on a further run, with no atom moved. All the others leave it out.", "The hull is built from a list of measured and predicted phases of these elements, in the same method. Most of those were relaxed by a learned potential and then loosely by DFT, which in a few left the potential's cell as it was.", "In our tests the cohesive energies of 22 transition metals missed by 0.4 eV per atom on average, and a compound carries its elements' errors in proportion.", "The states at the Fermi level are averaged over about 0.1 eV.", "A label such as Se1 counts that element's sites, in the structure's order.", "The formation energy is relative to fcc Pd (ferromagnetic in r²SCAN, unlike the real metal; the moments lower that metal by about 10 meV per Pd atom), fcc Au and trigonal Se."], "structure": {"cell": {"a": 11.923, "b": 3.801, "c": 6.709, "beta": 124.31}, "sites": [["Pd", "2a", 0, 0, 0], ["Au", "2d", 0, 0.5, 0.5], ["Se", "4i", 0.1526, 0, 0.8489], ["Se", "4i", 0.3754, 0, 0.7019]], "relaxed_in": "r²SCAN", "before_relaxation": {"source": "a calculated one from the Alexandria database", "space_group": "C2/m", "cell": {"a": 11.922, "b": 3.817, "c": 6.825, "beta": 124.62}, "sites": [["Pd", "2a", 0, 0, 0], ["Au", "2d", 0, 0.5, 0.5], ["Se", "4i", 0.1541, 0, 0.8529], ["Se", "4i", 0.3736, 0, 0.6999]]}}, "values": {"formation_energy_eV_per_atom": -0.137, "energy_above_hull_meV_per_atom": 70, "cohesive_energy_eV_per_atom": 3.08, "band_gap_eV": 0.0, "states_at_fermi_level_per_eV_per_atom": 0.35, "unenhanced_sommerfeld_coefficient_mJ_per_K2_per_mol_of_atoms": 0.82, "density_g_per_cm3": 8.19, "volume_Å3_per_atom": 20.93, "magnetic_order": "none", "formation_energy_with_spin_orbit_eV_per_atom": -0.14, "band_gap_with_spin_orbit_eV": 0.0, "states_at_fermi_level_with_spin_orbit_per_eV_per_atom": 0.35, "dimensions_of_bonding": 3, "is_polar": false, "nearest_neighbours_Å": {"Au–Se": 2.51, "Pd–Se": 2.53}, "neighbours": {"Pd": "6 Se (2 at 2.53 and 4 at 2.54 Å) [PdSe₆ octahedron, angles 83 to 97°]", "Au": "6 Se (2 at 2.51 and 4 at 2.76 Å) [AuSe₆ octahedron, angles 81 to 99°]", "Se1": "1 Pd at 2.53 Å, 2 Au at 2.76 Å and 2 Se at 2.79 Å", "Se2": "1 Au at 2.51 Å and 2 Pd at 2.54 Å"}, "shortest_distances_of_other_pairs_Å": {"Pd–Pd": 3.8, "Au–Au": 3.8, "Pd–Au": 3.86}, "lowest_mixture_of_other_formulas": [{"formula": "PdSe2", "space_group": "Pbca", "share_of_atoms": 0.5, "formation_energy_eV_per_atom": -0.325, "structure_is_from": "the Materials Project"}, {"formula": "AuSe", "space_group": "C2/m", "share_of_atoms": 0.333, "formation_energy_eV_per_atom": -0.132, "structure_is_from": "the Materials Project"}, {"formula": "Se", "share_of_atoms": 0.167}], "energy_above_that_mixture_meV_per_atom": 70}, "notes_on_the_results": {"notes": ["Through its 6 Se, Pd shares edges with 2 Pd and 4 Au. Through its 6 Se, Au shares edges with 4 Pd and 2 Au.", "Another structure of this formula, one built by analogy with a form of PdAuTe₄, in space group P2/m, lies 66 meV per atom below the crystal. That structure has a formation energy of −0.203 eV per atom and 22.7 Å³ per atom, and is listed with 6 atoms in its primitive cell. On its own mesh of k-points, that structure's gap is zero in r²SCAN.", "No lower state came from starting with parallel or opposed spins."]}, "run_times": {"relaxation_and_ground_state": ["The learned potential PET-MAD, first guess at the structure, which DFT may not use (6 atoms): 10 s on 4 vCPUs (AMD EPYC).", "r²SCAN single point, 9 runs (6 atoms): from 13 s (72 k-points, spin-polarised) to 34 s (675 k-points) on 4 vCPUs (Intel Xeon), summing to 3.0 min.", "r²SCAN single point, 5 runs (12 atoms, spin-polarised, light settings): from 7 s (150 k-points) to 35 s (144 k-points) on 16 vCPUs, summing to 1.8 min.", "r²SCAN relaxation, 2 runs (6 atoms): 16 s (288 k-points, 6 steps) and 22 s (675 k-points, 7 steps) on 16 vCPUs (Intel Xeon).", "r²SCAN single point with band energies (6 atoms, 320 k-points, bands at 482 k-points): 7 s on 16 vCPUs (AMD EPYC).", "r²SCAN single point with density of states (6 atoms, 135 k-points, 1,080-point k-mesh for the density of states): 16 s on 16 vCPUs (Intel Xeon).", "r²SCAN+SOC single point with density of states (6 atoms, 135 k-points, 1,080-point k-mesh for the density of states): 31 s on 16 vCPUs (Intel Xeon).", "Together these used 66 vCPU-minutes."]}}